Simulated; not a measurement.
{"formula": "ZnAs", "space_group": "Pbca", "property": "surface energy and band edges", "of": {"face": "(0 0 1)", "termination": "Zn, with As at 0.25 Å beneath it as cut"}, "method": {"name": "r²SCAN on a slab, with HSE06 for the band edges that are marked so", "program": "dft", "known_error": "In our tests on ten faces, ionisation energies were on average 0.4 eV off in HSE06 and 0.8 in r²SCAN, and up to 1.1 and 1.7 too low (MgO), and seven faces' affinities 0.3 and 0.4 eV off on average, and up to 0.9 and 1.2; the surface energy is untested."}, "notes": ["The cut breaks 9.7 Zn–As (2.50 Å) bonds per nm², for the two new faces together.", "The slab is bare and stoichiometric. A learned potential (PET-OMat) chose its cut and starting positions, from which r²SCAN relaxed it, with its middle held. A reconstruction may have been missed."], "structure": {"cell": {"a": 5.676, "b": 7.24, "c": 7.563}, "sites": [["Zn", "8c", 0.0361, 0.1149, 0.1333], ["As", "8c", 0.1367, 0.5738, 0.8991]], "relaxed_in": "r²SCAN", "starting_structure": "a measured one from the Crystallography Open Database", "slab": {"atoms": 48, "thickness_A": 22.7, "surface_cell": {"a": 5.68, "b": 7.24, "gamma": 90.0}}}, "values": {"surface_energy_J_per_m2": 0.54, "ionisation_energy_eV": 4.67, "electron_affinity_eV": 4.05, "ionisation_energy_hse06_eV": 4.82, "electron_affinity_hse06_eV": 3.91, "gap_at_face_eV": 0.62, "tensile_surface_stress_averaged_over_directions_N_per_m": -0.9, "outer_atoms_move_out_from_slab_middle_A": {"Zn": -0.67}}, "ground_state": {"method": "r²SCAN", "program": "dft", "energy_above_hull_meV_per_atom": 23, "magnetic_order": "none"}, "notes_on_the_results": {"notes": ["The remaining notes are on the crystal's structure and ground state.", "At its size, the gap in r²SCAN is typically 20 to 40% too narrow, by our tests, and can be under half the real one."]}, "run_times": {"this_property": ["The learned potential PET-OMat, first guess at the structure, which DFT may not use (16 atoms): 6 s on 4 vCPUs (Intel Xeon).", "The learned potential PET-OMat, screening and relaxations of candidate slabs, 4 runs: from 53 s (at most 128 atoms, 1 face) to 7.6 min (at most 128 atoms, 13 faces) on 16 vCPUs (AMD EPYC), summing to 14 min.", "r²SCAN relaxation in a fixed cell (32 atoms, 16 k-points, cell with vacuum, 4 steps): 31 s on 16 vCPUs (AMD EPYC).", "r²SCAN relaxation in a fixed cell (32 atoms, 12 k-points, cell with vacuum, 5 steps): 1.8 min on 4 vCPUs (Intel Xeon 6975P-C).", "r²SCAN single point, 4 runs: from 20 s (16 atoms, 100 k-points) to 88 s (32 atoms, 16 k-points, cell with vacuum) on 4 vCPUs (Intel Xeon), summing to 3.5 min.", "r²SCAN relaxation in a fixed cell (48 atoms, 16 k-points, cell with vacuum, 4 steps): 3.1 min on 4 vCPUs (Intel Xeon 6975P-C).", "r²SCAN relaxation in a fixed cell, 3 runs (12 k-points, cell with vacuum): from 24 s (32 atoms, 9 steps) to 2.6 min (48 atoms, 7 steps) on 16 vCPUs (AMD EPYC), summing to 4.0 min.", "r²SCAN single point, 6 runs: from 13 s (16 atoms, 100 k-points) to 2.2 min (48 atoms, 20 k-points, cell with vacuum) on 4 vCPUs (Intel Xeon), summing to 4.8 min.", "r²SCAN single point, 2 runs (48 atoms, cell with vacuum): 43 s (16 k-points) and 55 s (20 k-points) on 16 vCPUs (Intel Xeon).", "r²SCAN single point with band energies, 3 runs: from 15 s (16 atoms, 54 k-points, bands at 1 k-point) to 4.5 min (48 atoms, 20 k-points, bands at 22 k-points, cell with vacuum) on 4 vCPUs (Intel Xeon), summing to 5.1 min.", "r²SCAN single point with band energies, 2 runs (48 atoms, cell with vacuum): 2.4 min (20 k-points, bands at 22 k-points) and 3.3 min (16 k-points, bands at 16 k-points) on 16 vCPUs.", "HSE06 single point with band energies (16 atoms, 54 k-points, bands at 7 k-points): 54 s on 16 vCPUs (AMD EPYC).", "HSE06 single point, 3 runs (32 atoms, 9 k-points, cell with vacuum): 73 s to 2.1 min each on 16 vCPUs, summing to 5.0 min.", "Together these used 9.7 vCPU-hours.", "These runs were for 3 cuts of its faces together."]}}